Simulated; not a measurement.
{"formula": "Rb2Te", "space_group": "Pnma", "property": "lattice thermal conductivity", "of": {"temperature_K": 600}, "method": {"name": "the phonons' Boltzmann equation with three-phonon, four-phonon and isotope scattering, and wave-like tunnelling between branches, on forces from r²SCAN+rVV10", "program": "The DFT code, phono3py 4.13 and FourPhonon 1.3, with our own scripts for the force constants", "known_error": "In our tests near 300 K, some in PBEsol, crystals that were too anharmonic for this method or had imaginary modes came out at 0.3 to 4 times the measured value."}, "notes": ["An element's sites are numbered in the order in which the structure lists them.", "Wavevectors q are in the reciprocal axes of the conventional cell.", "The values leave out spin–orbit coupling.", "The remaining notes are on the crystal's structure and ground state.", "The gap in r²SCAN+rVV10 is typically 20 to 30% too narrow, by our tests.", "With spin–orbit coupling a gap in r²SCAN+rVV10 is usually too narrow, so it needn't be nearer the real one than the gap without."], "caution": "Some of these results are doubtful; see the notes after them.", "structure": {"cell": {"a": 8.861, "b": 5.542, "c": 10.986}, "sites": [["Rb", "4c", 0.0311, 0.25, 0.1794], ["Rb", "4c", 0.1536, 0.25, 0.5713], ["Te", "4c", 0.2467, 0.25, 0.8849]], "relaxed_in": "r²SCAN+rVV10", "starting_structure": "a calculated one from the Open Quantum Materials Database"}, "values": {"conductivity_W_per_m_K": null}, "ground_state": {"method": "r²SCAN+rVV10", "program": "dft", "energy_above_hull_meV_per_atom": 0, "magnetic_order": "none"}, "notes_on_the_results": {"notes": ["The conductivity isn't settled, since in displacements as large as thermal motion's at 600 K the cubic forces are 40.1% of the harmonic ones, and we trust force constants of the lattice at rest only up to 30%. The fitted force constants give no imaginary phonon.", "Its phonons' widths are on average 13.6% of their frequencies, where we trust this perturbation theory only up to 8%. Without four-phonon scattering, whose calculated rates are unsure once they are so high, the mean width would be 8.4%. The solution itself came to 0.28 W/(m K), as a mean over directions. That and the figures below may be far off, and count as no values. In our tests, crystals that were too anharmonic mostly came out at 0.4 to 0.9 times their measured conductivities, but CuI at 4 times. The force constants were fitted to the forces in 118 randomly displaced supercells, with Born charges found by perturbation theory with r²SCAN.", "By direction, the solution came to 0.27 W/(m K) along a, 0.25 along b and 0.31 along c.", "The heat capacity is 0.92 MJ/(m³ K). In displacements as large as classical thermal motion's, the cubic forces are 40% of the harmonic ones. The strongest bonds set that figure, which says little of a loosely held atom. Over all the modes, most of which carry little heat, the phonons' widths are on average 13.6% of their frequencies, and would be 8.4% without four-phonon scattering. Four-phonon collisions make 28% of the scattering of those that carry the heat.", "Half of the heat is carried by phonons below 25 cm⁻¹, and nine tenths below 77, in a spectrum that reaches 126. Half is carried by free paths of over 1.8 nm, in modes that hold 2.6% of the heat capacity. Half is carried by phonons that are faster than 1.1 km/s, and half by those that live longer than 1.5 ps. These medians follow whichever modes still carry the heat, so more scattering can raise them.", "By frequency, in steps of 10 cm⁻¹ from zero, the shares of the heat are 12, 28, 17, 14, 6, 4, 5, 5, 2 and 3%, with 3% above 100. By branch, counted from the lowest at each wavevector, the first 6 carry 18, 17, 21, 6, 6 and 3%, and the other 30 together 29%.", "These are the 8 modes with the largest shares of the heat on this mesh of 637 wavevectors, each with its number of equivalent wavevectors, its frequency, speed and lifetime, and their joint share: branch 3 at q = (0, 0, 1/7), ×2, 12 cm⁻¹, 2.7 km/s, 18 ps, 3.6%; branch 3 at q = (1/7, 0, 1/7), ×4, 16 cm⁻¹, 2.5 km/s, 7.4 ps, 2.6%; branch 3 at q = (0, 1/13, 0), ×2, 11 cm⁻¹, 2.4 km/s, 11 ps, 1.9%; branch 3 at q = (1/7, 0, 0), ×2, 10 cm⁻¹, 1.8 km/s, 15 ps, 1.9%; branch 2 at q = (0, 0, 1/7), ×2, 6 cm⁻¹, 1.4 km/s, 28 ps, 1.5%; branch 1 at q = (1/7, 0, 0), ×2, 7 cm⁻¹, 1.4 km/s, 21 ps, 1.4%; branch 1 at q = (0, 1/13, 1/7), ×4, 8 cm⁻¹, 1.3 km/s, 16 ps, 1.4%; branch 3 at q = (1/7, 1/13, 1/7), ×8, 20 cm⁻¹, 2.3 km/s, 2.4 ps, 1.3%. The modes nearest Γ also stand for the longer waves that the mesh misses, so their shares, and those of the lowest frequencies, depend on the mesh. The four-phonon rates are sampled at random, so the lifetime and share of a mode that is scattered mostly that way can be far off.", "It would be 22% higher without four-phonon scattering, the same with one isotope of each element, and the same by relaxation times, which treat every collision as resisting the flow. Tunnelling between modes gives 50% of it, or 0.14 W/(m K), which is left out of the shares of the heat above. Our own correction for the longest sound waves, which phono3py's mesh samples poorly, gives 5% of the conductivity. In grains of 100 nm, whose walls scatter every phonon, it is 0.27 W/(m K), or 96% as much. That includes 0.14 W/(m K) of tunnelling, which was calculated again with the walls' scattering added to the modes' widths. Of the heat in those grains, tunnelling aside, half is carried below 27 cm⁻¹ and nine tenths below 79, and the lowest three branches carry 53%. With tunnelling, the conductivity within such a grain is 0.26 W/(m K) along a, 0.24 along b and 0.30 along c. Tunnelling isn't calculated again for the mean values without four-phonon scattering and with one isotope of each element, but is held at 0.14 W/(m K).", "By the fitted force constants, the lowest optical mode at Γ is 25 cm⁻¹, moving the atoms mostly along b, with 50% of its kinetic energy on Rb (28% on Rb2 and 22% on Rb1) and 50% on Te; and the lowest mode of the waves that double the cell, at q = (0, 0, 1/2), is 16 cm⁻¹, moving the atoms mostly along b, with 55% of its kinetic energy on Rb (28% on Rb2 and 27% on Rb1) and 45% on Te. Under 40 cm⁻¹ the fit can be off by tens of cm⁻¹, and can hide a weak instability. A mode can be low because its atoms are heavy, so these shares needn't show which atom is held most loosely.", "At 600 K its phonons are strongly damped. Heat then also shifts their frequencies, which is left out, and can change the value by a third or more.", "A separate calculation of its harmonic spectrum, by frozen waves, found no imaginary mode at its own wavevectors."]}, "run_times": {"this_property": ["Drawing of randomly displaced supercells: 1 s on 4 vCPUs (AMD EPYC).", "r²SCAN+rVV10 single point, 122 runs: from 6 s (36 atoms, 4 k-points) to 72 s (60 atoms, 2×2×2 k-mesh) on 16 vCPUs, summing to 36 min.", "r²SCAN DFPT permittivity and Born charges with their ground state (12 atoms, 45 k-points, further k-points of its own for the field's response): 27 s on 16 vCPUs (AMD EPYC).", "phono3py and FourPhonon, phonon Boltzmann transport with three-phonon scattering and randomly sampled four-phonon processes, after a fit of force constants to given forces (12 atoms, 637 three-phonon q-points): 2.7 min on 16 vCPUs (AMD EPYC).", "Together these used 10 vCPU-hours."]}}